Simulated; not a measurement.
{"material": "amorphous Sb₅₁Si₁₃Te₃₆", "nominal_atomic_percent": {"Sb": 51.0, "Si": 13.0, "Te": 36.0}, "how_its_cells_were_made": "A learned potential (a NEP) cooled 6 melts of about 100 atoms (starting temperature 1200 K) at 0.7 K/ps, under 0.3 GPa, and another, PET-MAD, annealed them. VASP, in r²SCAN+rVV10 without spin, then relaxed each glass's atoms and volume at 0 K. The melts were cooled under a load, which was chosen to bring six trial glasses near their measured densities. So fast a quench leaves more disorder than a real glass has, and the composition may really crystallise or unmix.", "cell": "Number 4 of 6. One cell's values scatter about the glass's.", "atoms_in_the_cell": {"Sb": 52, "Si": 13, "Te": 37}, "structure": {"method": "A learned potential's quench, last relaxed in r²SCAN+rVV10 by our DFT code.", "cubic_cell_side_angstrom": 14.971, "positions_angstrom": {"Sb": [[12.17, 10.94, 8.45], [2.24, 14.6, 0.77], [13.48, 12.73, 11.11], [6.9, 0.85, 0.32], [7.01, 14.75, 4.37], [10.68, 12.73, 2.63], [1.78, 13.63, 13.09], [2.63, 13.15, 9.37], [13.07, 3.21, 7.19], [6.95, 5.04, 14.04], [9.16, 10.81, 9.87], [1.39, 9.84, 12.08], [0.86, 3.92, 9.25], [0.36, 14.9, 8.71], [13.04, 7.18, 5.96], [10.38, 2.87, 13.31], [4.96, 4.56, 1.19], [12.27, 4.41, 2.62], [14.17, 4.68, 4.88], [3.16, 6.45, 0.03], [1.02, 2.17, 0.23], [6.61, 10.52, 8.47], [6.26, 3.11, 11.95], [13.93, 14.3, 13.46], [3.76, 3.95, 9.31], [0.97, 10.41, 4.81], [6.31, 6.44, 3.16], [11.2, 2.71, 5.08], [10.08, 4.82, 11.2], [14.73, 5.38, 1.22], [12.66, 0.36, 4.13], [8.18, 1.05, 12.69], [5.1, 1.55, 3.18], [1.1, 2.0, 6.81], [3.85, 13.27, 6.72], [8.72, 1.35, 6.31], [11.67, 5.68, 7.96], [13.85, 3.56, 13.61], [5.28, 8.19, 14.11], [8.71, 7.18, 12.27], [4.04, 6.28, 7.61], [0.45, 5.33, 11.94], [1.54, 3.6, 2.64], [12.18, 10.46, 12.35], [3.54, 2.43, 13.85], [0.63, 0.46, 4.21], [1.94, 11.02, 2.14], [6.48, 13.21, 11.65], [9.14, 12.13, 5.08], [8.99, 0.16, 2.25], [3.23, 4.95, 12.55], [10.99, 14.0, 10.47]], "Si": [[10.27, 11.66, 13.7], [2.59, 0.89, 11.99], [7.27, 3.51, 6.07], [5.12, 3.0, 5.27], [0.41, 8.03, 8.8], [7.43, 10.36, 4.1], [11.92, 9.1, 0.75], [10.21, 10.77, 0.94], [7.99, 3.69, 10.06], [12.84, 8.65, 2.83], [0.86, 1.65, 10.6], [13.97, 1.5, 11.98], [5.08, 10.64, 4.04]], "Te": [[11.93, 1.71, 10.48], [6.65, 13.19, 7.7], [8.51, 7.16, 1.39], [11.1, 7.16, 3.91], [5.92, 7.25, 11.48], [13.75, 10.62, 14.72], [0.22, 7.7, 2.81], [1.31, 6.71, 6.84], [14.97, 13.35, 1.93], [3.55, 10.42, 13.8], [4.97, 10.95, 10.71], [8.95, 3.81, 0.64], [7.81, 9.94, 1.49], [11.56, 7.04, 14.41], [11.7, 13.58, 7.64], [8.14, 10.8, 12.56], [7.53, 8.31, 5.46], [2.49, 7.96, 10.27], [0.7, 13.05, 5.89], [5.66, 13.35, 14.36], [4.12, 12.74, 2.96], [4.04, 8.75, 2.72], [8.33, 4.55, 4.08], [3.85, 5.14, 4.92], [12.81, 1.64, 1.63], [9.43, 8.04, 9.6], [13.17, 10.83, 4.03], [7.34, 5.16, 8.04], [4.02, 1.76, 7.19], [13.25, 7.07, 9.87], [10.3, 9.84, 6.54], [0.13, 10.47, 8.26], [14.85, 7.83, 13.38], [3.9, 10.43, 6.32], [4.44, 0.16, 10.39], [8.25, 1.31, 9.18], [10.59, 14.11, 13.88]]}}, "density": {"method": "The volume that VASP's r²SCAN+rVV10 gave after the learned potential's quench.", "known_error": "It was about 4% under the measured density in 32 chalcogenide glasses and films.", "g_per_cm3": 5.65}, "thermal_conductivity": {"method": "Calculated by the harmonic theory of Allen and Feldman, in r²SCAN+rVV10 without spin, by our plane-wave PAW DFT code. That relaxed the cell's atoms again at its volume, to 0.003 eV/Å, and found its force constants by perturbation theory, at 300 eV and Γ. They were interpolated to 4×4×4 wavevectors. The long-ranged forces of the Born charges are left out in this cell, where the filled and empty levels at that k-point, which may be a defect's, lie within 0.5 eV, and the levels there are smeared by 0.05 eV. A mode's diffusivity sums its couplings to the others by the heat flux, and we gave that sum's delta function a Gaussian's standard deviation of 0.3 meV, which is four spacings of the lower half of the modes. The modes have Bose–Einstein statistics, and the structure is frozen at every temperature. Anharmonicity, the long free paths of sound waves, any electrons' heat and a film's interfaces are left out.", "known_error": "It usually reads low, and it failed its check on changes. For about 35 chalcogenide glasses and films at room temperature, it gave a median of about 0.75 of the measured value, and 0.6 to 1.15 for eight in ten. Most bulk selenides read about 0.7, as did Ge₂Sb₂Te₅, the best-measured film, while one laboratory's films and two Te-rich glasses mostly read high. It followed the changes among bulk Ge–Ga–Se glasses, but among like tellurides it did worse than assuming none. Other temperatures are unchecked, and many such glasses soften or crystallise below 600 K.", "at_300_k_w_per_m_k": 0.146, "along_x_y_and_z_at_300_k_w_per_m_k": [0.138, 0.141, 0.159], "by_temperature_w_per_m_k": {"100 K": 0.138, "150 K": 0.143, "200 K": 0.145, "250 K": 0.146, "300 K": 0.146, "400 K": 0.147, "500 K": 0.147, "600 K": 0.147}}, "run_times": ["r²SCAN+rVV10 relaxation, perturbation theory and Allen–Feldman sums in our DFT code (102 atoms): 3,040 s on 16 vCPUs (AMD EPYC)."]}